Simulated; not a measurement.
{"film": "amorphous In–Ga oxide (In:Ga = 1:1)", "defect": "an oxygen vacancy", "method": "Plane-wave PAW DFT in VASP 6.6.1, with the potentials In_d, Ga_d_GW, Zn, O and H, at 450 eV, in a periodic amorphous cell of about 72 metal atoms, made self-consistent at the one k-point (¼, ¼, ¼). Each run begins with a rough one in PBEsol, which in a charged cell gives a BRMIX warning, as it starts from neutral atoms. Every run is a single point at a structure that r²SCAN relaxed in our DFT code, in a cell that a learned potential had quenched. A defect's structure is a minimum from a search about one site. It needn't be the lowest there, nor its charge the stable one. The cell has one defect for about 100 O, and a uniform background cancels any charge. Its O are matched to the perfect film's by the least movement, which also names any vacant site, and a distance from the defect is from the nearest of that site and its H. r²SCAN and LAK are meta-GGAs, and HSE06 is a screened hybrid. A quadrupole coupling, as NMR sees it, is C_Q = eQV_zz/h, where V_zz is the largest principal value in size of the electric field gradient at the nucleus, with the atoms at rest and no spin. η is that tensor's asymmetry, from 0 to 1, and near 1 the sign of C_Q means little. Q is 2.85783 for ²H, −25.58 for ¹⁷O, 772 for ¹¹⁵In, 107 for ⁷¹Ga and 122 for ⁶⁷Zn, in mb (Pyykkö, Mol. Phys. 116, 1328, 2018), the last good to 8%. The cores are frozen, so their polarisation is left out. The atoms described are any H, any hydroxyl's O, the nearest metal to any H on metal and, where electrons are trapped, the nearby metal or pair of metals whose spheres gain most s electrons in r²SCAN. Beside an H, those must also match the metals that hold the electrons in our DFT code. If that leaves no O or no metal, the most changed one is added, which is that within 4 Å whose 1s level the defect moves most, up or down. In, Ga and Zn count as bonded to O within 2.65, 2.35 and 2.5 Å, and to H within 2.45, 2.2 and 2.25, and H to O within 1.3.", "film's_making": "The film is modelled by 8 cubic, periodic and stoichiometric cells of 180 atoms, with no surface and no hydrogen of their own. A learned potential cooled each from a melt, at 10 K/ps from 1,900 to 700 K, at no pressure. r²SCAN relaxed the cells to zero pressure, though a cube keeps a shear stress of about 1 GPa, and aged them: it put a vacancy (neutral, and +2) or a proton at each O, or a hydride beside each metal atom, relaxed, undid that and relaxed again, and kept any form that was over 0.04 eV lower with no O–O or metal–metal bond. A wider search can still find lower ones. A sputtered or ALD film isn't made so, and its structure may differ.", "known_errors": "Against PySCF's r²SCAN with all electrons in 11 small molecules, the gradients at In, Ga and Zn were on average 10 to 12% too small with the usual potentials, and 2 to 4% with semicore ones, which free the next s and p shells. With either they were about 4% too small at O, and 3% too large at H. In four cells of amorphous InGaZnO₄, semicore potentials raised In's by 10%, Ga's by 9% and Zn's by 4%. No value here is corrected for that. In five defects' cells with the usual potentials, a cutoff of 600 eV or four k-points moved an element's in r²SCAN by under 1% on average. No larger cell was tried, and no second code has repeated a film.", "lab_check": "Against seven measured couplings of Zn, Ga and O in crystalline oxides and hydroxides, r²SCAN's median miss was 20%, which misses our bar of 15%, LAK's 20% and HSE06's 18%. r²SCAN's were 20 to 26% too small at three Ga, 43% at the one Zn, and up to 17% too large at three O. With semicore potentials, which we tried afterwards, its median miss was 18%. We found none at In or H, or in a film.", "series": "Quadrupole couplings: oxygen vacancies in amorphous In–Ga oxide (In:Ga = 1:1)", "cell": {"name": "cell 1, site 78", "atoms_with_no_defect": "In36 Ga36 O108", "side_Å": 13.14, "film's_density_g/cm³": 6.02}, "charge": "0", "metals_about_the_vacant_site_in_the_perfect_film": "In3", "atoms_within_4_Å_of_the_defect_or_described_below,_by_their_numbers_in_this_cell,_xyz_in_Å": "the vacant site: 0.00 0.00 0.00; In 6: -1.32 0.76 -0.80; In 0: 1.64 0.77 -0.51; O 94: -2.19 -1.18 -0.29; In 32: -0.67 -2.45 0.36; O 92: 1.89 0.97 1.94; O 151: 0.96 -2.59 -0.88; O 84: 1.44 -1.93 1.72; O 74: 1.15 3.01 -0.06; O 130: -1.81 -0.02 -2.84; Ga 57: 1.56 -0.53 2.97; O 168: 3.26 -0.87 -0.49; Ga 45: 2.48 -2.43 0.13; O 152: -1.58 2.62 -1.69; O 120: -1.25 3.06 1.18; In 35: 0.63 2.84 1.97; O 86: -3.45 1.02 0.19; O 134: 2.54 1.35 -2.34; Ga 37: -3.66 -0.82 0.91", "nuclei": [{"nucleus": "¹⁷O of atom 151", "is": "the most changed O within 4 Å", "neighbours_(and_how_many_O_each_metal_has)": "Ga at 1.83 Å (4 O), In at 2.05 Å (5 O), In at 2.19 Å (6 O)", "from_the_defect_Å": 2.9, "in_the_perfect_film": "Ga at 1.82 Å (4 O), In at 2.08 Å (5 O), In at 2.15 Å (6 O)", "moved_from_there_Å": 0.11, "in_the_perfect_film_in_r²SCAN": {"C_Q_MHz": 4.98, "η": 0.68}, "C_Q_MHz": {"r²SCAN": 4.68, "LAK": 4.36, "HSE06": 4.91}, "η": {"r²SCAN": 0.54, "LAK": 0.56, "HSE06": 0.52}}, {"nucleus": "¹¹⁵In of atom 0", "is": "a metal with a share of the trapped electrons", "neighbours": "O at 2.12, 2.31, 2.34, 2.37 and 2.48 Å; nearest metal In at 2.98 Å", "from_the_defect_Å": 1.89, "in_the_perfect_film": "O at 2.06, 2.09, 2.19, 2.25, 2.29 and 2.36 Å; nearest metal Ga at 3.12 Å", "moved_from_there_Å": 0.29, "s_electrons_gained_in_r²SCAN": 0.12, "in_the_perfect_film_in_r²SCAN": {"C_Q_MHz": -237, "η": 0.1}, "C_Q_MHz": {"r²SCAN": -267, "LAK": -276, "HSE06": -284}, "η": {"r²SCAN": 0.23, "LAK": 0.23, "HSE06": 0.23}}, {"nucleus": "¹¹⁵In of atom 6", "is": "a metal with a share of the trapped electrons", "neighbours": "O at 2.09, 2.18, 2.24 and 2.36 Å; nearest metal In at 2.98 Å", "from_the_defect_Å": 1.72, "in_the_perfect_film": "O at 2.03, 2.06, 2.15, 2.17 and 2.21 Å; nearest metal Ga at 3.17 Å", "moved_from_there_Å": 0.39, "s_electrons_gained_in_r²SCAN": 0.08, "in_the_perfect_film_in_r²SCAN": {"C_Q_MHz": 263, "η": 0.81}, "C_Q_MHz": {"r²SCAN": 299, "LAK": 302, "HSE06": 314}, "η": {"r²SCAN": 0.41, "LAK": 0.35, "HSE06": 0.4}}], "other_atoms_within_4_Å": {"columns": "the atom (and its neighbours), its distance from the defect in Å, C_Q in MHz in the perfect film in r²SCAN, the same here in r²SCAN, LAK and HSE06, and η here in r²SCAN", "rows": ["O 94 (In3Ga) 2.51 -2.33 -2.24 -2.17 -2.27 0.69", "In 32 (5 O) 2.57 181 245 242 261 0.83", "O 92 (In2Ga2) 2.88 2.82 3.13 3.02 3.24 0.47", "O 84 (In2Ga2, was InGa2) 2.96 3.70 -2.84 -2.66 -2.97 0.68", "O 74 (In3Ga) 3.22 0.47 0.99 0.98 1.01 0.87", "O 130 (In3Ga) 3.37 -3.19 -2.50 -2.40 -2.57 0.92", "Ga 57 (4 O) 3.40 17.4 20.6 20.6 21.2 0.84", "O 168 (InGa2) 3.41 5.18 5.28 4.92 5.48 0.37", "Ga 45 (4 O) 3.48 24.2 24.8 25.1 25.6 0.54", "O 152 (In2Ga) 3.50 4.98 4.36 4.01 4.67 0.82", "O 120 (In3) 3.51 4.57 4.28 3.93 4.54 0.70", "In 35 (5 O) 3.52 343 343 338 360 0.63", "O 86 (In3Ga) 3.60 1.45 1.92 1.76 2.08 0.13", "O 134 (In2Ga) 3.71 3.79 3.66 3.36 3.82 0.68", "Ga 37 (5 O) 3.86 -17.9 18.8 18.8 19.4 0.49"]}, "run_times": ["r²SCAN ground state, with core levels and field gradients, in VASP, 2 runs (179 to 180 atoms): 490 to 832 s each on 16 vCPUs (AMD EPYC, Intel Xeon).", "LAK ground state, with core levels and field gradients, in VASP (179 atoms): 1,130 s on 16 vCPUs (Intel Xeon).", "HSE06 ground state, with core levels and field gradients, in VASP (179 atoms): 1,876 s on 16 vCPUs (Intel Xeon)."]}